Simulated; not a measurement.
{"formula": "CaLaPt", "space_group": "Amm2", "property": "relaxed structure and formation energy", "method": {"name": "r²SCAN", "program": "our DFT code", "known_error": "On alloys and other crystals with few anions or none in our tests, it missed measured formation enthalpies by 0.05 eV per atom and volumes by 1.5% on average. Its competing phases and elements may have used any of our builds. Put on one zero, their energies agreed within 0.13 meV per atom in nine of ten, but about one magnetic run in fifty ended in another state."}, "notes": ["A learned potential took the relaxation's first steps, and DFT finished it. No distortion of lower symmetry was looked for, except any that an order of spins or orbitals brings, so the crystal may be unstable against one.", "The values with spin–orbit coupling rest on a further run, with no atom moved. All the others leave it out. In our tests on six compounds, our DFT code and VASP differed by 0.01 eV per atom on average in the coupling's effect on the formation energy.", "The hull is built from a list of measured and predicted phases of these elements, in the same method. Most of those were relaxed by a learned potential and then loosely by DFT, which in a few left the potential's cell as it was.", "In our tests the cohesive energies of 22 transition metals missed by 0.4 eV per atom on average, and a compound carries its elements' errors in proportion.", "The states at the Fermi level are averaged over about 0.1 eV.", "The formation energy is relative to fcc Ca, double hcp La and fcc Pt."], "values": {"formation_energy_eV_per_atom": -0.814, "energy_above_hull_meV_per_atom": 71, "cohesive_energy_eV_per_atom": 4.71, "band_gap_eV": 0.0, "states_at_fermi_level_per_eV_per_atom": 0.76, "unenhanced_sommerfeld_coefficient_mJ_per_K2_per_mol_of_atoms": 1.8, "density_g_per_cm3": 6.59, "volume_Å3_per_atom": 31.41, "magnetic_order": "none", "formation_energy_with_spin_orbit_eV_per_atom": -0.786, "band_gap_with_spin_orbit_eV": 0.0, "states_at_fermi_level_with_spin_orbit_per_eV_per_atom": 0.74, "dimensions_of_bonding": 3, "is_polar": true, "nearest_neighbours_Å": {"La–Pt": 2.95, "Ca–Pt": 3.03}, "neighbours": {"Ca": "3 Pt (1 at 3.03 and 2 at 3.17 Å), 2 La at 3.62 Å and 2 Ca at 3.84 Å", "La": "4 Pt at 2.95 Å, 2 Ca at 3.62 Å and 2 La at 3.84 Å", "Pt": "4 La at 2.95 Å and 3 Ca (1 at 3.03 and 2 at 3.17 Å)"}, "shortest_distances_of_other_pairs_Å": {"Pt–Pt": 3.84}, "lowest_mixture_of_other_formulas": [{"formula": "Ca4LaPt2", "space_group": "C2/c", "share_of_atoms": 0.583, "formation_energy_eV_per_atom": -0.759, "structure_is_from": "our own calculations"}, {"formula": "La4Pt3", "space_group": "R-3c", "share_of_atoms": 0.324, "formation_energy_eV_per_atom": -1.126, "structure_is_from": "Alexandria"}, {"formula": "La7Pt3", "space_group": "P6_3mc", "share_of_atoms": 0.093, "formation_energy_eV_per_atom": -0.844, "structure_is_from": "the Materials Project"}], "energy_above_that_mixture_meV_per_atom": 71}, "structure": {"cell": {"a": 4.415, "b": 3.843, "c": 11.106}, "sites": [["Ca", "2a", 0, 0, 0], ["La", "2b", 0.5, 0, 0.2587], ["Pt", "2a", 0, 0, 0.727]], "relaxed_in": "r²SCAN", "before_relaxation": {"source": "a calculated one from the Alexandria database", "space_group": "Amm2", "cell": {"a": 4.406, "b": 3.881, "c": 11.083}, "sites": [["Ca", "2a", 0, 0, 0], ["La", "2b", 0.5, 0, 0.2619], ["Pt", "2a", 0, 0, 0.7263]]}}, "notes_on_the_results": {"notes": ["Another structure of this formula, one from Alexandria in space group P4/mmm, lies 63 meV per atom below the crystal. That structure has a formation energy of −0.877 eV per atom and 33.3 Å³ per atom, and is listed with 3 atoms in its primitive cell. On its own mesh of k-points, that structure's gap is zero in r²SCAN.", "No lower state came from starting with parallel or opposed spins. The first, coarse run had moments, which died in the relaxation."]}, "run_times": {"relaxation_and_ground_state": ["The learned potential PET-MAD, first guess at the structure, which DFT may not use (3 atoms): 12 s on 4 vCPUs (Intel Xeon).", "Our DFT code, r²SCAN single point, 10 runs: from 6 s (3 atoms, 320 k-points, light settings) to 30 s (6 atoms, 192 k-points, spin-polarised, light settings) on 4 vCPUs (Intel Xeon), summing to 3.0 min.", "Our DFT code, r²SCAN relaxation (3 atoms, 420 k-points, spin-polarised, 4 steps): 32 s on 4 vCPUs (Intel Xeon).", "Our DFT code, r²SCAN relaxation (3 atoms, 2,160 k-points, 5 steps): 17 s on 16 vCPUs (AMD EPYC).", "Our DFT code, r²SCAN single point with band energies (3 atoms, 480 k-points, bands at 358 k-points): 16 s on 4 vCPUs (Intel Xeon).", "Our DFT code, r²SCAN single point with density of states (3 atoms, 1,755 k-points): 48 s on 4 vCPUs (Intel Xeon).", "Our DFT code, r²SCAN+SOC single point with density of states (3 atoms, 1,755 k-points): 22 s on 16 vCPUs (AMD EPYC).", "Together these used 30 vCPU-minutes."]}}